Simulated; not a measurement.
{"formula": "BaTi4O6", "space_group": "Pmm2", "property": "relaxed structure and formation energy", "method": {"name": "r²SCAN+U (U = 1.4 eV on Ti)", "program": "dft", "known_error": "On oxides and halides with a U in our tests, it missed measured formation enthalpies by 0.03 eV per atom and volumes by 1% on average. Its competing phases and elements may have used any of our builds. Put on one zero, their energies agreed within 0.13 meV per atom in nine of ten, but about one magnetic run in fifty ended in another state."}, "notes": ["A learned potential took the relaxation's first steps, and DFT finished it. No distortion of lower symmetry was looked for, except any that an order of spins or orbitals brings, so the crystal may be unstable against one.", "The hull is built from a list of measured and predicted phases of these elements, in the same method. Most of those were relaxed by a learned potential and then loosely by DFT, which in a few left the potential's cell as it was.", "The energies of the metals with a U, and of O₂, F₂ and Cl₂, each have a shift that is fitted to measured formation enthalpies.", "A label such as Ti1 counts that element's sites, in the structure's order.", "The formation energy is relative to bcc Ba, Ti's fitted energy and O₂'s fitted energy.", "Our list of phases has no other structure of this formula, so none was compared.", "Its gap is called direct or indirect in the zone of the magnetic cell, which is twice as large as the crystal's primitive cell and folds its bands.", "In our tests on six oxides and oxyhalides of Ti or V with one d electron, the gap in r²SCAN with a U was 0.1 to 0.7 eV too narrow in three, but about 0.8 too wide in the three whose measured gaps are only 0.1 to 0.2 eV.", "r²SCAN+U can choose the wrong magnetic order, or give one to a crystal that really has none.", "A U can give moments to a compound with one d electron that really has none, as it does the metal SrVO₃, and VO₂, whose ions really pair.", "With a U, an order of the d orbitals can distort a crystal far more than it really does."], "caution": "Some of these results are doubtful; see the notes after them.", "structure": {"cell": {"a": 4.059, "b": 8.228, "c": 4.019}, "sites": [["Ba", "1a", 0, 0, 0], ["Ti", "1b", 0, 0.5, 0.4968], ["Ti", "1d", 0.5, 0.5, 0.9975], ["Ti", "2h", 0.5, 0.2378, 0.498], ["O", "1b", 0, 0.5, 0.9982], ["O", "1c", 0.5, 0, 0.5068], ["O", "2g", 0, 0.2497, 0.5025], ["O", "2h", 0.5, 0.2496, 0.0051]], "relaxed_in": "r²SCAN+U (U = 1.4 eV on Ti)", "before_relaxation": {"source": "a calculated one from the Alexandria database", "space_group": "P4/mmm", "cell": {"a": 4.045, "c": 8.287}, "sites": [["Ba", "1a", 0, 0, 0], ["Ti", "2e", 0, 0.5, 0.5], ["Ti", "2h", 0.5, 0.5, 0.2386], ["O", "1b", 0, 0, 0.5], ["O", "1c", 0.5, 0.5, 0], ["O", "4i", 0, 0.5, 0.2505]]}}, "values": {"formation_energy_eV_per_atom": -2.934, "energy_above_hull_meV_per_atom": 62, "band_gap_eV": 0.15, "gap_is_direct": false, "least_direct_gap_eV": 0.4, "density_g_per_cm3": 5.26, "volume_Å3_per_atom": 12.2, "magnetic_order": "antiferromagnetic", "kind_of_order_is_decided_in_this_method": true, "net_moment_μB_per_formula_unit": 0.0, "dimensions_of_bonding": 3, "is_polar": false, "nearest_neighbours_Å": {"Ti–O": 1.96, "Ba–O": 2.84}, "neighbours": {"Ba": "12 O at 2.84 to 2.89 Å [BaO₁₂ cuboctahedron]", "Ti1 and Ti2": "4 O at 2.00 to 2.06 Å and 8 Ti at 2.85 to 2.96 Å", "Ti3": "5 O at 1.96 to 2.04 Å and 4 Ti (2 at 2.95 and 2 at 2.96 Å) [TiO₅ square pyramid]", "O1": "4 Ti (1 at 2.00, 1 at 2.01 and 2 at 2.03 Å)", "O2": "2 Ti at 1.96 Å (178° apart) and 4 Ba (2 at 2.84 and 2 at 2.88 Å)", "O3 and O4": "3 Ti at 1.98 to 2.06 Å and 2 Ba at 2.87 to 2.89 Å"}, "shortest_distances_of_other_pairs_Å": {"Ba–Ti": 3.46}, "lowest_mixture_of_other_formulas": [{"formula": "Ba2Ti13O22", "space_group": "C2/m", "share_of_atoms": 0.631, "formation_energy_eV_per_atom": -3.213, "structure_is_from": "the Materials Project"}, {"formula": "BaTiO3", "space_group": "R3m", "share_of_atoms": 0.284, "formation_energy_eV_per_atom": -3.412, "structure_is_from": "the Materials Project"}, {"formula": "Ti", "share_of_atoms": 0.085}], "energy_above_that_mixture_meV_per_atom": 62}, "notes_on_the_results": {"notes": ["The crystal's structure is within 0.1 Å of space group P4/mmm.", "The crystal's relaxation began in space group P4/mmm with 11 atoms in the primitive cell, and didn't keep that symmetry.", "Through its 12 O, Ba shares faces with 4 Ba and 8 Ti, and corners with 4 Ba and 8 Ti. Through their 4 O, Ti1 and Ti2 each share corners with 4 Ba and 10 Ti (Ti–O–Ti 90 to 180°). Through its 5 O, Ti3 shares faces with 4 Ba, and corners with 9 Ti (Ti–O–Ti 92 to 178°).", "The lowest calculated mixture of competing phases rests on the fitted energy of Ti, with which that metal's compounds are usually off by 0.1 eV for each of its atoms, and seldom by over 0.3. Alloys and other metal-rich compounds of Ti are left out in r²SCAN+U, and one of them might lower the mixture.", "Against the structure on which the magnetic orders were first compared, the lowest one's relaxation strains the crystal by up to 1.2%.", "Occupations of the d shells' natural orbitals, out of 1 for each spin, with U = 1.4 eV on Ti: Ti1, majority 0.60, 0.49, 0.43, 0.23, 0.13 and minority 0.24, 0.21, 0.11 × 2, 0.10; Ti2, majority 0.66, 0.40, 0.32, 0.22, 0.13 and minority 0.27, 0.22, 0.21, 0.12, 0.11; Ti3, majority 0.47, 0.33, 0.26, 0.21, 0.16 and minority 0.32, 0.24, 0.15, 0.14, 0.13.", "The electrons with a U may settle in several states, and this is the lowest that a search found in this cell. The orbitals with a U have less symmetry than the starting structure, and the atoms were free to follow."]}, "run_times": {"relaxation_and_ground_state": ["The learned potential PET-MAD, first guess at the structure, which DFT may not use (11 atoms): 14 s on 4 vCPUs (Intel Xeon).", "r²SCAN+U single point, 19 runs: from 8 s (11 atoms, 64 k-points, spin-polarised) to 36 s (22 atoms, 98 k-points, spin-polarised, light settings) on 4 vCPUs, summing to 4.8 min.", "r²SCAN+U single point, 10 runs (spin-polarised): from 8 s (11 atoms, 648 k-points) to 46 s (22 atoms, 400 k-points) on 16 vCPUs (AMD EPYC), summing to 3.4 min.", "r²SCAN+U search for the lowest filling of the orbitals, 2 runs (spin-polarised, light settings): 14 s (22 atoms, 12 k-points) and 42 s (11 atoms, 18 k-points) on 4 vCPUs (AMD EPYC).", "r²SCAN+U relaxation (11 atoms, 294 k-points, spin-polarised, 6 steps): 32 s on 4 vCPUs (Intel Xeon 6975P-C).", "r²SCAN+U relaxation, 7 runs (spin-polarised): from 36 s (22 atoms, 64 k-points, 7 steps) to 72 s (22 atoms, 400 k-points, 6 steps) on 16 vCPUs (AMD EPYC), summing to 5.9 min.", "r²SCAN+U single point, 4 runs (spin-polarised, light settings): from 41 s to 99 s (both of those: 11 atoms, 192 k-points) on 4 vCPUs (AMD EPYC), summing to 4.6 min.", "r²SCAN+U single point, 2 runs (22 atoms, spin-polarised, light settings): 26 s (96 k-points) and 27 s (128 k-points) on 16 vCPUs (AMD EPYC).", "r²SCAN+U single point with band energies, 2 runs (22 atoms, 400 k-points, spin-polarised): 45 s (bands at 18 k-points) and 64 s (bands at 108 k-points) on 16 vCPUs (AMD EPYC).", "Together these used 3.9 vCPU-hours."]}}